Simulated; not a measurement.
{"formula": "Cs2BaI2Cl2", "space_group": "I4/mmm", "property": "orbital make-up of the electronic states", "method": {"name": "r²SCAN+rVV10, with Löwdin's projections of the states", "program": "our DFT code", "known_error": "In our tests on 61 crystals, our DFT code and VASP agreed within 0.05 eV on a centre and 1 point on a share nine times in ten, but another choice of orbitals often changes a share by 10 to 60% of itself, and typically moves a centre by 0.1 eV, or by 0.3 for an early metal's d and 0.7 for a metal's p."}, "notes": ["Our DFT code projects the states on free atoms' orbitals, made orthogonal by Löwdin's method, and our own script averages over energy, so counts and shares are approximate.", "A shell's centre is the mean energy of the middle 80% of its filled states, over all its element's atoms, and its marks are the means around their 10% and 90% points. Its count includes its share of the bonds, so a formally empty shell has one too.", "Energies are from the valence-band top, and states are counted down to −17 eV. A shell may have gaps between its marks, so its centre is a mean and needn't be a level. Weight in a distant band can pull a mark far out, and the centre too.", "The shares of the highest filled and the lowest empty state are means over any states that are degenerate with them. Those within 0.3 eV can differ, since a flatter band nearby can outweigh that state.", "The empty d shell of Ba is projected on for the shares, and not for the counts.", "The empty d shell of Cs isn't projected on, so the other atoms' shares take in part of that weight.", "The d shell of Ba is wide enough to take in part of the neighbours' states, so its weight in the filled states can be too high.", "These states are calculated without spin–orbit coupling, which would split Ba 5p, Cs 5p and I 5p.", "The remaining notes are on the crystal's structure and ground state.", "The gap of a halide in r²SCAN+rVV10 is typically 25 to 35% too narrow, by our tests.", "With spin–orbit coupling a gap in r²SCAN+rVV10 is usually too narrow, so it needn't be nearer the real one than the gap without."], "caution": "Some of these results are doubtful; see the notes after them.", "values": {"filled_shells": {"Cs 5p": {"electrons_per_atom": 6.0, "centre_eV": -7.14, "lower_mark_eV": -7.2, "upper_mark_eV": -7.1}, "Ba 5p": {"electrons_per_atom": 6.0, "centre_eV": -11.2, "lower_mark_eV": -11.9, "upper_mark_eV": -10.1}, "I 5p": {"electrons_per_atom": 5.7, "centre_eV": -0.31, "lower_mark_eV": -0.7, "upper_mark_eV": -0.1}, "Cl 3p": {"electrons_per_atom": 5.8, "centre_eV": -2.03, "lower_mark_eV": -2.6, "upper_mark_eV": -1.6}}, "shares_within_0.3_eV_of_the_valence_band_top_percent": {"I 5p": 95, "Cl 3p": 2, "Ba 5d": 1, "the rest": 2}, "shares_within_0.3_eV_of_the_conduction_band_bottom_percent": {"Ba 5d": 13, "I 5p": 1, "the rest": 86}, "shares_of_the_highest_filled_state_percent": {"I 5p": 99, "the rest": 1}, "shares_of_the_lowest_empty_state_percent": {"the rest": 100}}, "structure": {"cell": {"a": 5.877, "c": 19.396}, "sites": [["Cs", "4e", 0, 0, 0.3681], ["Ba", "2a", 0, 0, 0], ["I", "4e", 0, 0, 0.1742], ["Cl", "4c", 0, 0.5, 0]], "relaxed_in": "r²SCAN+rVV10", "starting_structure": "a calculated one from the Alexandria database"}, "ground_state": {"method": "r²SCAN+rVV10", "program": "our DFT code", "energy_above_hull_meV_per_atom": 97, "magnetic_order": "none"}, "notes_on_the_results": {"notes": ["The highest energy at which Cs 5p holds most of the states is −7.07 eV, and the next band begins 4.20 eV above that. The highest energy at which Ba 5p holds most of the states is −10.67 eV, and the next band begins 0.10 eV above that.", "The rest of the states lies in shells that aren't named, such as most elements' outer s, or in no orbital, as between the atoms. At the conduction-band bottom it is so large that the named shells are a poor description. Most metals' empty p shells aren't projected on, so their neighbours' counts and shares take in part of that weight."]}, "run_times": {"this_property": ["Our DFT code, r²SCAN+rVV10 single point with density of states, 2 runs (7 atoms, 5×5×5 k-mesh, 10×10×10 k-mesh for the density of states): 9 to 17 s each on 16 vCPUs.", "Of these, the runs added for the analysis of the shells (methods run: r²SCAN+rVV10) used 2.4 vCPU-minutes.", "Of these, the runs added for the analysis of the band edges (methods run: r²SCAN+rVV10) used 4.5 vCPU-minutes.", "A calculation may also rest on runs that weren't added for it."]}}